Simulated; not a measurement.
{"title": "InCH₃(g) → InCH₃*, on InN(10-10)", "sort": "adsorption of a growth species", "process": "epitaxy on InN from the vapour, or its doping, pretreatment or contamination", "equation": "InCH₃(g) → InCH₃*", "surface": "InN(10-10): the unreconstructed m-plane. It is clean. In the equation, * marks a group on the surface.", "molecules": ["monomethylindium"], "series": [{"series": "adsorption of a growth species, as the crystal changes (reaction: InCH₃(g) → InCH₃*; face: (10-10); cover: none)", "what_changes": "the crystal", "here": "InN"}, {"series": "adsorption of a growth species, as the reaction changes (crystal: InN; face: (10-10); cover: none)", "what_changes": "the reaction", "here": "InCH₃(g) → InCH₃*"}, {"series": "adsorption of a growth species, as the face changes (reaction: InCH₃(g) → InCH₃*; crystal: InN; cover: none)", "what_changes": "the face", "here": "(10-10)"}], "method": {"slab": "The slab has 6 atomic layers, and was built at the bulk's r²SCAN+rVV10 lattice constants. Its lowest two layers are held, as is the underside's ending of H. The top's reconstruction and cover were chosen, and weren't tested against others. For this record DFT relaxed all but the 48 held atoms of the slab's 112 (In₄₈N₄₈H₁₆), in a periodic cell of 14.15 by 11.41 Å at 90° (1.61 nm²) that is 25 Å high.", "dft": "Plane-wave PAW DFT in our DFT code, with a cutoff of 510 eV (around which the plane waves fade out), a 2×2 mesh of k-points shifted from Γ by 0.5 and 0.5 of a step, Gaussian smearing of 0.02 eV and a dipole correction. Each gas is one molecule in a box, at the same cutoff. Structures were converged on r²SCAN+rVV10's own forces, to 0.03 eV/Å unless a doubt says otherwise, by our optimiser, in which a learned potential only chooses the next point. Each energy is then a single point with a search for lower electronic states, magnetic ones included. The values in HSE06-D3(BJ), rev-vdW-DF2 and RPBE are such single points on r²SCAN+rVV10's structures, and not those methods' own minima or saddles. RPBE has no dispersion term, so can put a state that dispersion binds, as it does a large adsorbed molecule, far too high.", "search": "Where a state's sites or forms were searched, that was done with the potential PET-MAD (PET-MAD-S 1.6, learned from r²SCAN without spin), with D3(BJ) added. DFT relaxed the lowest few, and its lowest is given, passing over any that were seen to have split or swapped atoms. A lower form may exist."}, "known_errors": ["This sort of step hasn't been checked against measurements. Where 17 of our saddles' energies from the gas were set against experiments, mostly for small molecules on silicon and metals, r²SCAN+rVV10 was off by 0.38 eV on average (70% of their mean size), and too low in 16. On the same structures the error was 0.30 eV (55%) in rev-vdW-DF2, 0.28 eV (51%) in RPBE.", "On our structures, mostly of non-metals, VASP's single points repeated 133 of r²SCAN+rVV10's barriers to 0.008 eV on average (1% of their mean size), and 159 reaction energies to 0.012 eV (1%). A finer k-mesh moved such values by under 0.01 eV on average (under 1%), and by 0.17 eV at most.", "Energies are electronic ones, extrapolated to no smearing, with no zero-point, thermal or entropy terms and no spin–orbit coupling. They hold for this slab and coverage, and the slab's size wasn't varied for this case."], "values": [{"quantity": "adsorption energy", "definition": "The energy with the molecule in the lowest place that was found, less that of the surface and the molecule apart, so it's negative where it binds. No path from the gas was calculated.", "eV": {"r²SCAN+rVV10": -2.65, "HSE06-D3(BJ)": -2.67, "rev-vdW-DF2": -2.28, "RPBE": -1.74}, "agreement": "The slab's 3 methods with dispersion agree on the sign, and span 0.39 eV, or 15% of r²SCAN+rVV10's value. RPBE, without dispersion, has the same sign as r²SCAN+rVV10."}], "states": {"about": "All of these are r²SCAN+rVV10's, unless a key names another method. An atom's number is its place in the cell, and a bonded neighbour is any atom within about 1.3 times the sum of the covalent radii, which at a saddle can be a mere contact. A slab's gap and edges are those of the whole thin slab at its k-points, surface states and underside included, so they aren't the material's own. Those points omit Γ, so they can overstate even the slab's gap, and serve only to compare states. Where a molecule has no bound empty level, its LUMO is a state of its box. The dipole is the whole cell's, and is positive where its positive end is on top.", "each": [{"state": "the surface", "formula": "In₄₈N₄₈H₁₆", "forms_relaxed_by_dft": 1, "gap_eV": {"r²SCAN+rVV10": 1.18, "HSE06-D3(BJ)": 1.79}, "band_edges_from_the_vacuum_eV": {"r²SCAN+rVV10": {"highest_filled": -5.41, "lowest_empty": -4.24}, "HSE06-D3(BJ)": {"highest_filled": -5.73, "lowest_empty": -3.94}}, "dipole_e_Å": 0.52}, {"state": "InCH₃ in the gas", "formula": "InCH₃", "bonded_neighbours_Å": {"In1": "C2 2.23", "C2": "H4 1.09, H5 1.09, H3 1.09, In1 2.23"}, "bader_charges_e": {"In1": 0.51, "C2": -0.44}, "homo_lumo_gap_eV": {"r²SCAN+rVV10": 2.76, "HSE06-D3(BJ)": 3.22}}, {"state": "InCH₃ on the surface", "formula": "In₄₉CH₁₉N₄₈", "forms_relaxed_by_dft": 3, "bonded_neighbours_Å": {"In113": "C114 2.16, N15 2.19, In3 2.84", "C114": "H116 1.09, H117 1.09, H115 1.09, In113 2.16"}, "bader_charges_e": {"In113": 0.83, "C114": -0.37}, "gap_eV": {"r²SCAN+rVV10": 0.93, "HSE06-D3(BJ)": 1.5}, "band_edges_from_the_vacuum_eV": {"r²SCAN+rVV10": {"highest_filled": -4.87, "lowest_empty": -3.94}, "HSE06-D3(BJ)": {"highest_filled": -5.17, "lowest_empty": -3.67}}, "dipole_e_Å": 0.74, "positions_Å": "In3 8.85 2.87 14.97; N15 8.85 -0.69 14.84; In113 8.89 0.57 16.63; C114 8.99 -0.71 18.38; H115 9.16 -1.74 18.05; H116 9.80 -0.40 19.03; H117 8.05 -0.66 18.93"}]}, "run_times": ["relaxations with the learned potential PET-MAD and D3(BJ) (117 atoms): 78 s on 8 vCPUs (AMD EPYC).", "r²SCAN+rVV10 relaxation in our DFT code, with the learned potential PET-MAD choosing the steps, 4 runs (112 to 117 atoms): 99 to 157 s each on 16 vCPUs (AMD EPYC).", "r²SCAN+rVV10 single point in our DFT code, with a search for lower electronic states, 4 runs (112 to 117 atoms): 262 to 493 s each on 16 vCPUs (Intel Xeon).", "rev-vdW-DF2 single point in our DFT code, with a search for lower electronic states, 2 runs (112 to 117 atoms): 224 to 334 s each on 16 vCPUs (AMD EPYC, Intel Xeon).", "RPBE single point in our DFT code, with a search for lower electronic states, 2 runs (112 to 117 atoms): 176 to 467 s each on 16 vCPUs (AMD EPYC, Intel Xeon).", "HSE06-D3(BJ) single point in our DFT code, with a search for lower electronic states (112 atoms): 26 s on one H100.", "r²SCAN+rVV10 relaxation of a molecule in our DFT code, with the learned potential PET-MAD choosing the steps (5 atoms): 15 s on 8 vCPUs (AMD EPYC).", "r²SCAN+rVV10 single point of a molecule in our DFT code, with a search for lower electronic states (5 atoms): 22 s on 8 vCPUs (AMD EPYC).", "rev-vdW-DF2 single point of a molecule in our DFT code, with a search for lower electronic states (5 atoms): 11 s on 8 vCPUs (AMD EPYC).", "RPBE single point of a molecule in our DFT code, with a search for lower electronic states (5 atoms): 6 s on 8 vCPUs (AMD EPYC).", "HSE06-D3(BJ) single point of a molecule in our DFT code, with a search for lower electronic states (5 atoms): 13 s on 8 vCPUs (AMD EPYC).", "ωB97M-V single point of a molecule in our DFT code, with a search for lower electronic states (5 atoms): 35 s on 8 vCPUs (AMD EPYC).", "HSE06-D3(BJ) single point in our DFT code, with a search for lower electronic states (117 atoms): 1,227 s on 16 vCPUs (AMD EPYC)."]}